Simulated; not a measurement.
{"material": "P3₂21 SiO₂(01-11) on Fm-3m Au(110)", "what": "A dielectric film's permittivity, and the inverse capacitance of its ideal interface, calculated in r²SCAN+rVV10", "check_against_measurements": "The interface capacitance from this method failed its check against measurements, so it is only an ideal, abrupt interface's and shouldn't be taken for a real device's. On six measured capacitors it did worse than guessing, being about 60 m²/F too low for two of amorphous Al₂O₃, for which sapphire stood in, and from 7 too low to 9 too high for the others. The permittivities were far better than guessing, but also missed the bars that were set beforehand: the static one through a few crystals with soft modes, and the electronic one narrowly.", "cell": {"method": "Both lattices are from r²SCAN+rVV10 in VASP, and the electrode is strained to fit the film. This is the pair's smallest fit, whose faces needn't be those that would grow. The learned potential PET-MAD, with D3's dispersion, relaxed 32 placings and chose the endings and how the two lie. r²SCAN+rVV10 in our DFT code then relaxed the stack to 0.01 eV/Å, within any symmetry that it nearly had, and with the electrode's last 3 Å held where that potential left it. The DFT runs have no spin. It wasn't searched for unstable modes, and nothing tests whether the two would react.", "film": {"bulk_lattice_lengths_A": [4.874, 4.874, 5.383], "atoms": 126, "thickness_between_outer_atoms_A": 22.2, "plane_at_the_interface_before_relaxing": "2 O"}, "electrode": {"bulk_lattice_lengths_A": [4.112, 4.112, 4.112], "atoms": 42, "thickness_between_outer_atoms_A": 9.3, "plane_at_the_interface_before_relaxing": "6 Au", "strain_in_the_plane": "−3.2% and −4.0%"}, "shortest_distance_across": "2.11 Å, from the electrode's Au to the film's O"}, "with_frozen_ions": {"method": "r²SCAN+rVV10, with electrons and then holes drawn in by a charged sheet over the film. The ions are frozen.", "program": "our DFT code", "no_value": "The gate changed the filling of the film's own levels by more than our limit, which is 2% of the added carriers, with both electrons and holes. That says nothing of a real stack's leakage, since this functional's gaps are too narrow and the levels may belong to the film's cut faces."}, "bulk_crystal": {"method": "The dielectric response of the film's bulk crystal in r²SCAN+rVV10, along the film's normal, at 0 K and in a fixed cell", "program": "our DFT code", "known_error": "Against measurements, the electronic value was 5% too high on average (41 crystals). The static one was a median of 5% off (43), but up to 60% too high where a mode is soft, and over three times too high in rutile.", "pressure_at_this_lattice_GPa": -0.2, "static_permittivity": 4.59, "electronic_permittivity": 2.44}, "structure": {"about": "As relaxed above. The first 126 atoms are the film's.", "cell_in_the_plane_A": [[4.874, 0.0], [0.0, 13.681]], "symbols": "O Si O O Si O O Si O O Si O O Si O O Si O O Si O O Si O O Si O O Si O O Si O O Si O O Si O O Si O O Si O O Si O O Si O O Si O O Si O O Si O O Si O O Si O O Si O O Si O O Si O O Si O O Si O O Si O O Si O O Si O O Si O O Si O O Si O O Si O O Si O O Si O O Si O O Si O O Si O O Si O O Si O O Si O Au Au Au Au Au Au Au Au Au Au Au Au Au Au Au Au Au Au Au Au Au Au Au Au Au Au Au Au Au Au Au Au Au Au Au Au Au Au Au Au Au Au", "positions_A": "3.67 1.15 38.82; 1.40 3.07 37.02; 4.26 6.00 38.13; 2.35 4.14 37.69; 2.77 0.47 37.80; 4.77 3.51 37.15; 1.68 1.53 37.01; 3.77 4.78 37.26; 3.54 -0.11 36.40; 3.57 5.19 35.67; 3.60 0.35 34.90; 1.71 3.36 35.09; 4.61 1.61 34.69; 2.62 4.71 34.50; 2.22 0.83 34.22; 1.63 5.88 34.03; 1.17 2.03 34.13; 3.46 4.22 33.23; 1.07 2.54 32.61; 3.60 4.69 31.67; 4.18 0.84 31.63; 4.60 5.95 31.53; 0.21 2.14 31.29; 2.16 5.10 31.10; 4.15 3.40 30.88; 1.17 6.36 30.90; 1.19 1.84 30.04; 1.07 6.67 29.33; 1.17 2.15 28.44; 4.13 5.10 28.30; 2.12 3.42 28.15; 0.20 6.38 28.00; 4.55 2.49 27.94; 1.69 0.83 27.69; 3.60 3.75 27.59; 1.17 6.11 26.76; 3.58 3.98 25.99; 1.21 6.39 25.16; 1.71 2.48 24.93; 4.57 0.82 24.80; 2.67 3.76 24.68; 4.60 6.74 24.63; 1.75 5.07 24.43; 1.17 1.14 24.22; 3.63 3.54 23.41; 1.14 1.35 22.62; 3.64 3.81 21.81; 1.75 6.74 21.75; 4.60 5.08 21.52; 0.25 1.20 21.28; 2.15 4.15 21.30; 4.17 2.48 21.08; 1.21 5.42 20.97; 1.25 1.11 20.02; 1.23 5.72 19.39; 1.29 1.25 18.41; 4.28 4.16 18.39; 2.28 2.46 17.98; 0.38 5.45 18.03; 4.70 1.60 17.82; 4.25 6.72 17.81; 3.76 2.91 17.51; 1.28 5.16 16.77; 1.24 8.00 38.82; 3.83 9.91 37.01; 1.82 12.84 38.13; 4.79 10.98 37.68; 0.34 7.32 37.79; 2.33 10.35 37.14; 4.12 8.37 37.01; 1.34 11.62 37.25; 1.10 6.74 36.40; 1.13 12.03 35.67; 1.17 7.19 34.89; 4.15 10.20 35.08; 2.18 8.45 34.68; 0.18 11.55 34.49; 4.66 7.68 34.21; 4.06 12.72 34.03; 3.61 8.87 34.12; 1.03 11.07 33.22; 3.51 9.38 32.60; 1.16 11.53 31.66; 1.75 7.68 31.63; 2.16 12.79 31.50; 2.65 8.98 31.28; 4.59 11.94 31.09; 1.71 10.23 30.88; 3.61 13.20 30.89; 3.63 8.69 30.03; 3.53 13.53 29.31; 3.63 9.00 28.43; 1.72 11.94 28.32; 4.58 10.26 28.14; 2.63 13.24 28.00; 2.14 9.35 27.92; 4.14 7.67 27.68; 1.19 10.61 27.58; 3.59 12.98 26.73; 1.18 10.89 26.00; 3.61 13.24 25.12; 4.19 9.34 25.05; 2.17 7.66 24.88; 0.24 10.62 24.70; 2.13 13.56 24.58; 4.16 11.90 24.41; 3.64 8.00 24.32; 1.17 10.37 23.42; 3.62 8.28 22.73; 1.22 10.63 21.82; 4.20 13.56 21.41; 2.18 11.89 21.51; 2.70 8.01 21.43; 4.62 10.95 21.26; 1.79 9.31 21.11; 3.63 12.16 20.83; 3.69 7.73 20.19; 3.52 12.21 19.23; 3.69 8.01 18.60; 1.72 10.90 17.76; 4.62 9.30 18.28; 2.70 12.20 17.84; 2.18 8.33 18.13; 1.74 13.52 17.81; 1.17 9.42 17.49; 3.68 12.28 16.58; 2.36 13.00 6.00; 4.79 12.99 7.43; 2.35 12.99 9.01; 4.79 12.98 10.49; 2.37 12.99 12.00; 4.79 12.99 13.49; 2.29 13.06 14.93; 3.98 10.72 6.00; 1.54 10.71 7.43; 3.96 10.69 9.03; 1.52 10.68 10.53; 3.96 10.65 12.10; 1.55 10.70 13.58; 3.96 10.67 15.11; 2.36 6.15 6.00; 4.79 6.15 7.43; 2.36 6.16 9.04; 4.79 6.17 10.58; 2.35 6.18 12.20; 4.76 6.15 13.83; 2.39 6.21 15.31; 0.73 8.44 6.00; 3.17 8.43 7.43; 0.72 8.42 9.02; 3.14 8.40 10.56; 0.72 8.40 12.15; 3.20 8.40 13.76; 0.82 8.57 15.30; 3.98 3.87 6.00; 1.54 3.87 7.43; 4.00 3.90 9.03; 1.58 3.93 10.56; 4.00 3.94 12.14; 1.53 3.94 13.67; 3.90 3.73 15.29; 0.73 1.59 6.00; 3.17 1.59 7.43; 0.74 1.62 9.02; 3.17 1.62 10.51; 0.72 1.64 12.01; 3.12 1.63 13.52; 0.67 1.59 14.97"}, "run_times": ["structure search with the learned potential PET-MAD and D3 (168 atoms): 399 s on 16 vCPUs (Intel Xeon).", "r²SCAN+rVV10 relaxation of the stack in our DFT code (168 atoms): 856 s on 32 vCPUs (AMD EPYC).", "r²SCAN+rVV10 gating of the stack with frozen ions in our DFT code, 2 runs (168 atoms): 550 s each on 32 vCPUs (AMD EPYC).", "r²SCAN+rVV10 dielectric response of the bulk crystal in our DFT code (9 atoms): 28 s on 16 vCPUs (AMD EPYC)."]}